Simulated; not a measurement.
{"formula": "BaZnSbI", "space_group": "R-3m", "property": "relaxed structure and formation energy", "method": {"name": "r²SCAN+rVV10", "program": "dft", "known_error": "On layered crystals in our tests, it missed measured formation enthalpies by 0.08 eV per atom and volumes by 1.9% on average. Its competing phases and elements may have used any of our builds. Put on one zero, their energies agreed within 0.13 meV per atom in nine of ten, but about one magnetic run in fifty ended in another state."}, "notes": ["A learned potential took the relaxation's first steps, and DFT finished it. No distortion of lower symmetry was looked for, except any that an order of spins or orbitals brings, so the crystal may be unstable against one.", "The values with spin–orbit coupling rest on a further run, with no atom moved. All the others leave it out.", "The hull is built from a list of measured and predicted phases of these elements, in the same method. Most of those were relaxed by a learned potential and then loosely by DFT, which in a few left the potential's cell as it was.", "The formation energy is relative to bcc Ba, hcp Zn, rhombohedral Sb and solid I₂.", "Our list of phases has no other structure of this formula, so none was compared."], "caution": "Some of these results are doubtful; see the notes after them.", "values": {"formation_energy_eV_per_atom": -1.101, "energy_above_hull_meV_per_atom": 101, "cohesive_energy_eV_per_atom": 3.14, "band_gap_eV": 0.0, "states_at_fermi_level_per_eV_per_atom": 0.016, "unenhanced_sommerfeld_coefficient_mJ_per_K2_per_mol_of_atoms": 0.04, "density_g_per_cm3": 5.21, "volume_Å3_per_atom": 35.94, "magnetic_order": "none", "formation_energy_with_spin_orbit_eV_per_atom": -1.096, "band_gap_with_spin_orbit_eV": 0.0, "states_at_fermi_level_with_spin_orbit_per_eV_per_atom": 0.01, "dimensions_of_bonding": 2, "is_polar": false, "nearest_neighbours_Å": {"Zn–Sb": 2.76, "Ba–I": 3.38}, "neighbours": {"Ba": "3 I at 3.38 Å and 3 Sb at 3.49 Å", "Zn": "4 Sb (3 at 2.76 and 1 at 2.77 Å) [tetrahedron, angles 104 to 115°]", "Sb": "4 Zn (3 at 2.76 and 1 at 2.77 Å) and 3 Ba at 3.49 Å", "I": "3 Ba at 3.38 Å [IBa₃ trigonal pyramid]"}, "shortest_distances_of_other_pairs_Å": {"Zn–Zn": 3.42, "Ba–Zn": 3.94}, "lowest_mixture_of_other_formulas": [{"formula": "BaZn2Sb2", "space_group": "Pnma", "share_of_atoms": 0.625, "formation_energy_eV_per_atom": -0.667, "structure_is_from": "the Materials Project"}, {"formula": "BaI2", "space_group": "Pnma", "share_of_atoms": 0.375, "formation_energy_eV_per_atom": -2.096, "structure_is_from": "the Materials Project"}], "energy_above_that_mixture_meV_per_atom": 101}, "structure": {"cell": {"a": 4.649, "c": 46.088}, "sites": [["Ba", "6c", 0, 0, 0.0856], ["Zn", "6c", 0, 0, 0.3103], ["Sb", "6c", 0, 0, 0.3705], ["I", "6c", 0, 0, 0.203]], "relaxed_in": "r²SCAN+rVV10", "before_relaxation": {"source": "a calculated one from the Alexandria database", "space_group": "R-3m", "cell": {"a": 4.745, "c": 48.178}, "sites": [["Ba", "6c", 0, 0, 0.0826], ["Zn", "6c", 0, 0, 0.311], ["Sb", "6c", 0, 0, 0.3692], ["I", "6c", 0, 0, 0.2082]]}}, "notes_on_the_results": {"notes": ["The states at the Fermi level are averaged over about 0.1 eV. The mesh of k-points doesn't resolve so few, so they and the Sommerfeld coefficient are only rough.", "Through its 3 I, Ba shares corners with 6 Ba (Ba–I–Ba 87°). That count leaves out Zn and Sb.", "The strongest bonds, judged by their lengths, form layers, and the shortest contact between those is I–I at 4.29 Å.", "No moments survive from a start with parallel spins.", "Any gap is under 0.05 eV, as the valence and conduction bands touch or nearly do. They are at most 0.02 eV apart.", "With spin–orbit coupling it has no gap, as the valence and conduction bands touch.", "Its bands, in r²SCAN+rVV10, touch or overlap only slightly, and that functional can close a real gap."]}, "run_times": {"relaxation_and_ground_state": ["The learned potential PET-MAD, first guess at the structure, which DFT may not use (8 atoms): 11 s on 4 vCPUs (AMD EPYC).", "r²SCAN+rVV10 single point, 3 runs (8 atoms): from 6 s (49 k-points, spin-polarised) to 8 s (128 k-points, spin-polarised, light settings) on 4 vCPUs (AMD EPYC), summing to 20 s.", "r²SCAN+rVV10 relaxation, 2 runs (8 atoms): 7 s (128 k-points, 7 steps) and 22 s (392 k-points, 5 steps) on 16 vCPUs.", "r²SCAN+rVV10 single point with band energies, 2 runs (8 atoms, 169 k-points): 11 s (bands at 88 k-points) and 19 s (bands at 315 k-points) on 16 vCPUs (Intel Xeon).", "r²SCAN+rVV10 single point with band energies (8 atoms, 169 k-points, bands at 13 k-points): 11 s on 4 vCPUs (Intel Xeon).", "r²SCAN+rVV10 single point with density of states (8 atoms, 100 k-points, 800-point k-mesh for the density of states): 9 s on 16 vCPUs (Intel Xeon).", "r²SCAN+rVV10+SOC single point with density of states (8 atoms, 100 k-points, 800-point k-mesh for the density of states): 2.4 min on 16 vCPUs (Intel Xeon).", "r²SCAN+rVV10+SOC single point with band energies, 2 runs (8 atoms, 100 k-points): 17 s (bands at 6 k-points) and 35 s (with a search for the band edges over many further k-points) on 16 vCPUs (Intel Xeon).", "Together these used 73 vCPU-minutes."]}}